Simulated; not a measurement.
{"film": "amorphous In–Ga–Zn oxide (In:Ga:Zn = 2:3:1)", "defect": "one added H", "method": "Plane-wave PAW DFT in VASP 6.6.1, with the potentials In_d, Ga_d_GW, Zn, O and H, at 450 eV, in a periodic amorphous cell of about 72 metal atoms, made self-consistent at the one k-point (¼, ¼, ¼). Each run begins with a rough one in PBEsol, which in a charged cell gives a BRMIX warning, as it starts from neutral atoms. Every run is a single point at a structure that r²SCAN relaxed in our DFT code, in a cell that a learned potential had quenched. A defect's structure is a minimum from a search about one site. It needn't be the lowest there, nor its charge the stable one. The cell has one defect for about 100 O, and a uniform background cancels any charge. Its O are matched to the perfect film's by the least movement, which also names any vacant site, and a distance from the defect is from the nearest of that site and its H. r²SCAN and LAK are meta-GGAs, and HSE06 is a screened hybrid. A shift is a core electron's binding energy, as XPS sees it, less its element's mean in the perfect cell. An initial-state shift has no hole, and is that of the depth of r²SCAN's 1s level, for the metals too. A shift with the hole comes from the cost in total energy of taking an electron from one atom's O 1s, In 3d, Ga 2p or Zn 2p shell and out of the cell, while the valence electrons relax, without spin, and the atoms and the other core electrons are held. That cost less the 1s level's depth is set against its mean over eight O, or two atoms of that metal, drawn at random from the perfect cell, and the difference is added to the initial-state shift. A defect's cell is aligned with the perfect one on the levels of the half of the atoms that lie furthest from the defect. The atoms described are any hydroxyl's O, the nearest metal to any H on metal and, where electrons are trapped, the nearby metal or pair of metals whose spheres gain most s electrons in r²SCAN. Beside an H, those must also match the metals that hold the electrons in our DFT code. If that leaves no O or no metal, the most changed one is added, which is that within 4 Å whose 1s level the defect moves most, up or down. In, Ga and Zn count as bonded to O within 2.65, 2.35 and 2.5 Å, and to H within 2.45, 2.2 and 2.25, and H to O within 1.3.", "film's_making": "The film is modelled by 8 cubic, periodic and stoichiometric cells of 174 atoms, with no surface and no hydrogen of their own. A learned potential cooled each from a melt, at 10 K/ps from 1,900 to 700 K, at no pressure. r²SCAN relaxed the cells to zero pressure, though a cube keeps a shear stress of about 1 GPa, and aged them: it put a vacancy (neutral, and +2) or a proton at each O, or a hydride beside each metal atom, relaxed, undid that and relaxed again, and kept any form that was over 0.04 eV lower with no O–O or metal–metal bond. A wider search can still find lower ones. A sputtered or ALD film isn't made so, and its structure may differ.", "known_errors": "An initial-state shift can have the wrong sign beside a defect: in our first 450 or so defects, r²SCAN's hole added 0.4 to 1.0 eV at a hydroxyl, and took 0.3 to 1.0 eV from a metal with trapped electrons, 0.2 ± 0.1 from a hydride's metal and 0.1 ± 0.2 from an O beside a vacancy. Beside a charged defect that was alone, with no free carriers, the shifts would be roughly 0.2 eV higher for each positive charge and lower for each negative one, which can be 100% of them, and that isn't added. The few drawn atoms leave the zero of the shifts with a hole unsure by about 0.04 eV, or 8% of a shift of 0.5 eV. In five defects' cells, a cutoff of 600 eV or four k-points moved r²SCAN's shifts by at most 0.01 eV, or 2% of their mean size. Between gases, such shifts were within about 5% of those of PySCF with all electrons, though each metal had only two or three gases. No larger cell was tried, and no second code has repeated a film.", "lab_check": "Against hydroxyls' measured O 1s shifts in eight crystalline hydroxides and oxyhydroxides, r²SCAN's were 14% (0.16 eV) off on average, mostly too small, which passes our bar of 25%. LAK's and HSE06's were 12% off. In amorphous InGaZnO₄, ZnGa₂O₄ and ZnAl₂O₄, seven separations of O 1s from a metal's line, less the same in that metal's own oxide, were 92% (0.23 eV) off in r²SCAN, which misses that bar, though the sources themselves scatter by 0.1 to 0.3 eV. The shifts of metal–metal bonds in GaSe and InSe had the right sign and were 33% too small, but are too few for a test. No shift at a vacancy or a hydride was checked.", "series": "XPS shifts: added H atoms in amorphous In–Ga–Zn oxide (In:Ga:Zn = 2:3:1)", "cell": {"name": "cell 1, site 167", "atoms_with_no_defect": "In24 Ga36 Zn12 O102", "side_Å": 13.03, "film's_density_g/cm³": 5.81}, "charge": "+1", "hydrogen_is": "a hydroxyl", "atoms_within_4_Å_of_the_defect_or_described_below,_by_their_numbers_in_this_cell,_xyz_in_Å": "H 174: 0.00 0.00 0.00; O 120: -0.16 0.33 0.91; O 122: -0.38 -1.07 -1.59; O 100: 2.42 0.23 0.76; Ga 55: -1.70 -0.58 1.85; Zn 62: -0.96 2.23 0.89; Ga 46: 1.28 -0.36 2.23; O 129: -1.27 -2.19 0.87; Ga 50: -1.57 -2.27 -0.95; O 85: -2.66 1.07 1.16; O 156: 0.88 3.03 0.33; Ga 54: 2.44 2.07 0.62; Ga 56: 0.38 -3.06 1.05; O 159: -0.37 -0.69 3.18; Ga 51: -0.47 -0.45 -3.28; O 167: 1.63 -2.21 2.08; O 101: -1.59 3.02 -0.81; O 115: -0.55 1.43 -3.25; O 150: 2.16 1.07 -2.72; O 164: -3.09 0.61 -1.84; Ga 44: -2.02 2.04 -2.33; O 114: 1.38 -3.71 -0.34", "atoms": [{"line": "O 1s of atom 120", "is": "a hydroxyl's O", "neighbours_(and_how_many_O_each_metal_has)": "Ga at 2.02 Å (5 O), Ga at 2.06 Å (5 O), Zn at 2.06 Å (5 O); H at 0.985 Å", "from_the_defect_Å": 0.98, "in_the_perfect_film": "Ga at 1.84 Å (5 O), Ga at 1.86 Å (5 O), Zn at 1.94 Å (5 O)", "moved_from_there_Å": 0.96, "initial-state_shift_in_r²SCAN_eV": 0.9, "of_which_the_change_from_the_perfect_film_eV": 1.32, "shift_with_the_hole_eV": {"r²SCAN": 1.55, "LAK": 1.65, "HSE06": 1.58}}, {"line": "Ga 2p of atom 50", "is": "the most changed metal within 4 Å", "neighbours": "O at 1.80, 1.85, 1.89 and 1.89 Å; nearest metal Ga at 2.91 Å", "from_the_defect_Å": 2.92, "in_the_perfect_film": "O at 1.78, 1.80, 1.90 and 1.92 Å; nearest metal Ga at 2.94 Å", "moved_from_there_Å": 0.13, "initial-state_shift_in_r²SCAN_eV": 0.51, "of_which_the_change_from_the_perfect_film_eV": 0.43, "shift_with_the_hole_eV": {"r²SCAN": 0.52, "LAK": 0.55, "HSE06": 0.55}}], "other_atoms_within_4_Å": {"columns": "the atom (and its neighbours), its distance from the defect in Å, its initial-state shift in r²SCAN, and the change in that from the perfect film, in eV", "rows": ["O 122 (Ga2) 1.95 -0.16 0.56", "O 100 (InGa2) 2.55 -0.04 0.43", "Ga 55 (5 O) 2.58 0.24 0.33", "Zn 62 (5 O) 2.59 -0.16 0.30", "Ga 46 (5 O) 2.59 0.19 0.37", "O 129 (Ga3) 2.68 0.83 0.62", "O 85 (InGa2Zn) 3.09 0.58 0.40", "O 156 (In2GaZn) 3.17 -0.27 -0.05", "Ga 54 (4 O) 3.26 -0.34 0.21", "Ga 56 (4 O, was 5 O) 3.26 0.24 0.20", "O 159 (InGa2, was InGa3) 3.27 -0.07 0.19", "Ga 51 (4 O) 3.35 0.06 0.24", "O 167 (Ga2Zn, was InGa2Zn) 3.45 0.35 0.27", "O 101 (In2GaZn) 3.51 0.16 0.12", "O 115 (Ga3) 3.59 0.82 0.02", "O 150 (InGaZn) 3.63 -0.11 0.05", "O 164 (Ga3) 3.65 0.41 0.10", "Ga 44 (4 O) 3.70 0.22 0.08", "O 114 (Ga2Zn) 3.98 0.07 0.30"]}, "initial-state_shifts_in_r²SCAN_of_the_cell's_101_O_other_than_a_hydroxyl's": {"mean_change_from_the_perfect_film_of_the_12_within_4_Å_eV": 0.25, "greatest_eV": {"here": 1.18, "at_the_same_sites_in_the_perfect_film": 1.22}, "number_over_+0.8_eV": {"here": 7, "at_the_same_sites_in_the_perfect_film": 3}}, "rough_addition_to_the_shifts_beside_the_defect_if_it_were_alone,_with_no_background_or_free_carriers,_as_a_point_charge_in_the_film's_calculated_static_permittivity_eV": 0.2, "mean_seconds_for_one_hole_on_16_vCPUs,_with_the_last_two_starting_from_r²SCAN's_orbitals": {"the start in PBEsol": 307, "r²SCAN": 451, "LAK": 557, "HSE06": 2898}, "run_times": ["r²SCAN ground state, with core levels and field gradients, in VASP, 2 runs (174 to 175 atoms): 530 to 810 s each on 16 vCPUs (AMD EPYC, Intel Xeon).", "single points with a core hole in r²SCAN, then LAK, then HSE06, in VASP, 2 runs (175 atoms): 4,112 to 4,317 s each on 16 vCPUs (Intel Xeon).", "LAK ground state, with core levels and field gradients, in VASP (175 atoms): 1,054 s on 16 vCPUs (AMD EPYC).", "HSE06 ground state, with core levels and field gradients, in VASP (175 atoms): 3,612 s on 16 vCPUs (AMD EPYC)."]}